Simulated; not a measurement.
{"formula": "La2MgPd3P4", "space_group": "P-4m2", "property": "Bader charges", "method": {"name": "r²SCAN, with Bader's analysis of the density", "program": "our DFT code", "known_error": "In our tests on over 100 crystals, our DFT code's and VASP's mean charges of an element differed by 0.01 e in the median, and by about 0.3 e at most, in perchlorates, where our DFT code's match a calculation with all the electrons."}, "notes": ["Sites are numbered by element in the order of the structure's list, and are given only where an element's atoms differ by 0.05 e or more.", "A Bader charge is not an oxidation state: in a salt it's usually smaller, and in an alloy it also counts how the atoms share the space.", "Our own script averages the atoms' charges, and gives any maximum of the density on a bond between two like atoms of a non-metal or metalloid to those atoms.", "Electrons between the atoms, as in an electride, count as an atom's unless the density has a maximum there."], "structure": {"cell": {"a": 4.328, "c": 9.955}, "sites": [["La", "2g", 0, 0.5, 0.2667], ["Mg", "1a", 0, 0, 0], ["Pd", "1b", 0.5, 0.5, 0], ["Pd", "2g", 0, 0.5, 0.6079], ["P", "1c", 0.5, 0.5, 0.5], ["P", "1d", 0, 0, 0.5], ["P", "2g", 0, 0.5, 0.8563]], "relaxed_in": "r²SCAN", "starting_structure": "a calculated one from the Alexandria database"}, "values": {"mean_charges_e": {"La": 1.64, "Mg": 1.62, "Pd": -0.43, "P": -0.9}, "charges_of_unlike_sites_e": {"Pd1": -0.56, "Pd2": -0.36, "P1": -0.43, "P2": -0.43, "P3": -1.38}, "mean_basin_volumes_Å3": {"La": 21.3, "Mg": 5.9, "Pd": 18.4, "P": 20.7}}, "ground_state": {"method": "r²SCAN", "program": "our DFT code", "energy_above_hull_meV_per_atom": 79, "magnetic_order": "none"}, "run_times": {"this_property": ["Our DFT code, r²SCAN single point with Bader charges (10 atoms, 486 k-points): 28 s on 4 vCPUs (AMD EPYC)."]}}